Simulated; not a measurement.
{"formula": "BaTe2", "space_group": "C2/c", "property": "relaxed structure and formation energy", "method": {"name": "r²SCAN+rVV10", "program": "dft"}, "notes": ["A learned potential took the relaxation's first steps, and DFT finished it. No distortion of lower symmetry was looked for, except any that an order of spins or orbitals brings, so the crystal may be unstable against one.", "The values with spin–orbit coupling rest on a further run, with no atom moved. All the others leave it out.", "The hull is built from a list of measured and predicted phases of these elements, in the same method. Most of those were relaxed by a learned potential and then loosely by DFT, which in a few left the potential's cell as it was.", "The formation energy is relative to bcc Ba and trigonal Te.", "Without spin–orbit coupling, a narrow gap in r²SCAN+rVV10 of a compound of Sb, Te, Hg or Tl can be too wide as well as too narrow.", "With spin–orbit coupling a gap in r²SCAN+rVV10 is usually too narrow, so it needn't be nearer the real one than the gap without."], "caution": "Some of these results are doubtful; see the notes after them.", "values": {"formation_energy_eV_per_atom": -1.402, "energy_above_hull_meV_per_atom": 31, "cohesive_energy_eV_per_atom": 3.81, "band_gap_eV": 0.55, "gap_is_direct": false, "least_direct_gap_eV": 0.64, "density_g_per_cm3": 5.38, "volume_Å3_per_atom": 40.42, "magnetic_order": "none", "formation_energy_with_spin_orbit_eV_per_atom": -1.397, "band_gap_with_spin_orbit_eV": 0.44, "least_direct_gap_with_spin_orbit_eV": 0.53, "dimensions_of_bonding": 3, "is_polar": false, "nearest_neighbours_Å": {"Te–Te": 2.84, "Ba–Te": 3.51}, "neighbours": {"Ba": "8 Te at 3.51 to 3.60 Å", "Te": "2 Te at 2.84 and 3.28 Å and 4 Ba at 3.51 to 3.60 Å"}, "lowest_mixture_of_other_formulas": [{"formula": "BaTe3", "space_group": "P-42_1m", "share_of_atoms": 0.667, "formation_energy_eV_per_atom": -1.085, "structure_is_from": "the Materials Project"}, {"formula": "BaTe", "space_group": "Fm-3m", "share_of_atoms": 0.333, "formation_energy_eV_per_atom": -2.114, "structure_is_from": "the Materials Project"}], "energy_above_that_mixture_meV_per_atom": 26}, "structure": {"cell": {"a": 10.77, "b": 5.244, "c": 9.769, "beta": 118.46}, "sites": [["Ba", "4e", 0, 0.1152, 0.25], ["Te", "8f", 0.1538, 0.3862, 0.0337]], "relaxed_in": "r²SCAN+rVV10", "before_relaxation": {"source": "a calculated one from the Alexandria database", "space_group": "C2/c", "cell": {"a": 10.783, "b": 5.336, "c": 9.959, "beta": 118.5}, "sites": [["Ba", "4e", 0, 0.1174, 0.25], ["Te", "8f", 0.1528, 0.3864, 0.0333]]}}, "notes_on_the_results": {"notes": ["With a gap as narrow as this crystal's, r²SCAN+rVV10 can put the wrong valley lowest, as it does in Ge.", "Through its 8 Te, Ba shares edges with 10 Ba, and corners with 4 Ba.", "The crystal lies 31 meV per atom above another structure of this formula, one from the Materials Project in space group I4/mcm. That structure has a formation energy of −1.433 eV per atom and 38.5 Å³ per atom, and is listed with 6 atoms in its primitive cell. On its own mesh of k-points, that structure's gap is 0.7 eV in r²SCAN+rVV10 (a full calculation, which looks between those k-points, may find it up to 1 eV narrower, or closed). The Materials Project or the COD lists a sample in that space group.", "The relaxed crystal is itself among the listed phases, one built by analogy with a form of BaSe₂.", "No moments survive from a start with parallel spins.", "The band gap is indirect, from the zone-boundary point k = (0.5, 0.5, −0.5) to the zone-boundary point k = (1, 0, 0). The least direct gap lies at the zone-boundary point k = (0.5, 0.5, −0.5). Here k is in the reciprocal axes of the conventional cell."], "on_the_method": {"known_error": "On compounds with a large volume per atom in our tests, it missed measured formation enthalpies by 0.06 eV per atom and volumes by 1.7% on average. Its competing phases and elements may have used any of our builds. Put on one zero, their energies agreed within 0.13 meV per atom in nine of ten, but about one magnetic run in fifty ended in another state."}}, "run_times": {"relaxation_and_ground_state": ["The learned potential PET-MAD, first guess at the structure, which DFT may not use (6 atoms): 10 s on 4 vCPUs (AMD EPYC).", "r²SCAN+rVV10 single point, 2 runs (6 atoms): 9 s (60 k-points) and 12 s (48 k-points, spin-polarised) on 4 vCPUs (AMD EPYC).", "r²SCAN+rVV10 relaxation, 2 runs (6 atoms): 9 s (192 k-points, 7 steps) and 13 s (81 k-points, 9 steps) on 16 vCPUs (AMD EPYC).", "r²SCAN+rVV10 single point with band energies (6 atoms, 96 k-points, bands at 155 k-points): 13 s on 16 vCPUs (AMD EPYC).", "r²SCAN+rVV10 single point with band energies (6 atoms, 96 k-points, bands at 24 k-points): 12 s on 4 vCPUs (AMD EPYC).", "r²SCAN+rVV10+SOC single point with band energies, 2 runs (6 atoms, 60 k-points): 8 s (bands at 9 k-points) and 15 s (with a search for the band edges over many further k-points) on 16 vCPUs (AMD EPYC).", "Together these used 18 vCPU-minutes."]}}